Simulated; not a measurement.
{"formula": "Pb3BiV3O12", "space_group": "Cc", "property": "the gap and the moments in a hybrid functional", "method": {"name": "a hybrid functional, starting from the crystal as relaxed in r²SCAN", "program": "dft", "settings": {"hybrid": "r2SCAN0"}, "run_in": "r²SCAN0", "as_run": ["The DFT code calculated the crystal as relaxed in r²SCAN, with no atom moved, in r²SCAN0, which has 25% exact exchange at every range, with the rest of exchange and correlation from r²SCAN."], "in_general": "Bands and any moments are made self-consistent in the hybrid from the ground state's magnetic order, with atoms held and without spin–orbit coupling. The less a crystal screens, the more exact exchange it needs. In our tests against 125 nonmagnetic solids' measured gaps, HSE06 was mostly nearer where PBE0 gave under 5 eV, which averaged 0.5 too wide. PBE0 was nearer above. Beyond 6.5 eV both fell short. The DFT code gives the levels and the moments, and our own scripts find the band edges among them.", "caveats": ["Spin–orbit coupling, which is left out, may narrow this gap. In our tests on 266 insulators with bismuth, pooled over methods from PBE and r²SCAN to hybrids and G₀W₀, it took 0.45 eV off the gap in the median, and up to 1.7.", "The real crystal is cubic, with Pb and Bi mixed on one site. This is an ordered model of it."]}, "notes": ["The DFT code calculated the crystal as relaxed in r²SCAN, with no atom moved, in r²SCAN0, which has 25% exact exchange at every range, with the rest of exchange and correlation from r²SCAN."], "structure": {"cell": {"a": 10.793, "b": 15.259, "c": 9.339, "beta": 125.29}, "sites": [["Pb", "4a", 0, -0.0011, 0], ["Pb", "4a", 0.0828, 0.4217, 0.3463], ["Pb", "4a", 0.0958, 0.2506, 0.6848], ["Bi", "4a", 0.3375, 0.1646, 0.3456], ["V", "4a", 0.2526, 0.3719, 0.0987], ["V", "4a", 0.3135, 0.0628, 0.9693], ["V", "4a", 0.4429, 0.3104, 0.7148], ["O", "4a", 0.0514, 0.1165, 0.1912], ["O", "4a", 0.068, 0.3469, 0.9228], ["O", "4a", 0.1491, 0.0799, 0.7709], ["O", "4a", 0.2529, 0.3288, 0.5703], ["O", "4a", 0.2594, 0.4041, 0.2769], ["O", "4a", 0.2826, 0.0776, 0.1304], ["O", "4a", 0.3141, 0.4564, 0.037], ["O", "4a", 0.3626, 0.2798, 0.1536], ["O", "4a", 0.3806, 0.0427, 0.4876], ["O", "4a", 0.4449, 0.1335, 0.9941], ["O", "4a", 0.4794, 0.2067, 0.6742], ["O", "4a", 0.4879, 0.3211, 0.9214]], "relaxed_in": "r²SCAN", "starting_structure": "a calculated one from the Materials Project"}, "values": {"band_gap_by_r²SCAN0_in_eV": 4.67}, "notes_on_the_results": {"notes": ["Band gap (r²SCAN0): 4.67 eV, indirect, from the zone-boundary point k = (1, 0, −0.5) to a point near k = (0, 0.5, 0). The least direct gap is 4.79 eV, at a point near k = (0.03, 1, −0.43). Spin–orbit coupling, which is left out, may narrow this gap. In our tests on 266 insulators with bismuth, pooled over methods from PBE and r²SCAN to hybrids and G₀W₀, it took 0.45 eV off the gap in the median, and up to 1.7. r²SCAN's own gap is 2.87 eV, and its least direct gap is 2.97 eV. Here k is in the reciprocal axes of the conventional cell."]}, "run_times": {"this_calculation": ["r²SCAN0 single point with band energies (38 atoms, 3×3×3 k-mesh, bands at 7 k-points): 1.8 min on 32 vCPUs (AMD EPYC)."]}}